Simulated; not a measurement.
{"formula": "Rb4GeSiSe6", "space_group": "Cm", "property": "relaxed structure and formation energy", "method": {"name": "r²SCAN+rVV10", "program": "dft"}, "notes": ["A learned potential took the relaxation's first steps, and DFT finished it. No distortion of lower symmetry was looked for, except any that an order of spins or orbitals brings, so the crystal may be unstable against one.", "The hull is built from a list of measured and predicted phases of these elements, in the same method. Most of those were relaxed by a learned potential and then loosely by DFT, which in a few left the potential's cell as it was.", "A label such as Rb1 counts that element's sites, in the structure's order.", "Our list of phases has no other structure of this formula, so none was compared.", "The gap in r²SCAN+rVV10 is typically 20 to 30% too narrow, by our tests."], "values": {"formation_energy_eV_per_atom": -1.085, "energy_above_hull_meV_per_atom": 1, "cohesive_energy_eV_per_atom": 3.45, "band_gap_eV": 1.96, "gap_is_direct": false, "least_direct_gap_eV": 2.07, "density_g_per_cm3": 3.83, "volume_Å3_per_atom": 33.11, "magnetic_order": "none", "dimensions_of_bonding": 3, "is_polar": true, "nearest_neighbours_Å": {"Si–Se": 2.22, "Ge–Se": 2.29, "Rb–Se": 3.34}, "neighbours": {"Rb1 and Rb2": "7 Se at 3.34 to 3.62 Å", "Rb3": "7 Se at 3.45 to 3.97 Å [2 more Se at 4.32 Å]", "Rb4": "7 Se at 3.43 to 3.89 Å [2 more Se at 4.35 Å]", "Ge": "4 Se (1 at 2.29, 1 at 2.30 and 2 at 2.43 Å) [GeSe₄ tetrahedron, angles 93 to 118°]", "Si": "4 Se (2 at 2.22 and 2 at 2.35 Å) [SiSe₄ tetrahedron, angles 97 to 117°]", "Se1 and Se2": "1 Si at 2.22 Å and 5 Rb at 3.37 to 3.61 Å", "Se3 and Se4": "1 Ge at 2.29 to 2.30 Å and 5 Rb at 3.34 to 3.58 Å", "Se5": "1 Si at 2.35 Å, 1 Ge at 2.43 Å (Si–Se–Ge 85°) and 4 Rb at 3.58 to 3.97 Å"}, "shortest_distances_of_other_pairs_Å": {"Ge–Si": 3.25, "Rb–Si": 3.98, "Rb–Ge": 3.99}, "lowest_mixture_of_other_formulas": [{"formula": "Rb2GeSe3", "space_group": "C2/m", "share_of_atoms": 0.5, "formation_energy_eV_per_atom": -1.026, "structure_is_from": "the Materials Project"}, {"formula": "Rb2SiSe3", "space_group": "C2/m", "share_of_atoms": 0.5, "formation_energy_eV_per_atom": -1.146, "structure_is_by_analogy": true}], "energy_above_that_mixture_meV_per_atom": 1}, "structure": {"cell": {"a": 13.694, "b": 7.091, "c": 9.894, "beta": 124.21}, "sites": [["Rb", "2a", 0, 0, 0], ["Rb", "2a", 0.1716, 0, 0.7337], ["Rb", "2a", 0.3894, 0, 0.547], ["Rb", "2a", 0.7789, 0, 0.1855], ["Ge", "2a", 0.7027, 0, 0.5525], ["Si", "2a", 0.466, 0, 0.1831], ["Se", "2a", 0.2881, 0, 0.1399], ["Se", "2a", 0.4739, 0, 0.9649], ["Se", "2a", 0.6939, 0, 0.7772], ["Se", "2a", 0.8852, 0, 0.5928], ["Se", "4b", 0.0798, 0.2519, 0.3615]], "relaxed_in": "r²SCAN+rVV10", "before_relaxation": {"source": "a calculated one from the Open Quantum Materials Database", "space_group": "P1", "cell": {"a": 7.216, "b": 7.938, "c": 9.177, "alpha": 73.37, "beta": 67.63, "gamma": 63.47}, "sites": [["Rb", "1a", 0, 0, 0], ["Rb", "1a", 0.1714, 0.3962, 0.2522], ["Rb", "1a", 0.4024, 0.7604, 0.446], ["Rb", "1a", 0.7675, 0.637, 0.8088], ["Ge", "1a", 0.7047, 0.1451, 0.4457], ["Si", "1a", 0.4657, 0.2533, 0.8067], ["Se", "1a", 0.2834, 0.5588, 0.8494], ["Se", "1a", 0.3395, 0.1922, 0.6303], ["Se", "1a", 0.4751, 0.0285, 0.0211], ["Se", "1a", 0.6931, 0.3801, 0.225], ["Se", "1a", 0.8215, 0.2106, 0.6362], ["Se", "1a", 0.8928, 0.8275, 0.4039]]}}, "notes_on_the_results": {"notes": ["The crystal's relaxation began in space group P1 with 12 atoms in the primitive cell, and ended within 0.03 Å of the higher symmetry of space group Cm.", "Through its 4 Se, Ge shares an edge with 1 Si. Through its 4 Se, Si shares an edge with 1 Ge. That count leaves out Rb.", "The formation energy is relative to bcc Rb, diamond Ge, diamond Si and trigonal Se.", "No moments survive from a start with parallel spins.", "The band gap is indirect, from Γ to the zone-boundary point k = (1, 0, −0.5). The least direct gap lies at the zone-boundary point k = (1, 0, −0.5). Here k is in the reciprocal axes of the conventional cell."], "on_the_method": {"known_error": "On compounds with a large volume per atom in our tests, it missed measured formation enthalpies by 0.06 eV per atom and volumes by 1.7% on average. Its competing phases and elements may have used any of our builds. Put on one zero, their energies agreed within 0.13 meV per atom in nine of ten, but about one magnetic run in fifty ended in another state."}}, "run_times": {"relaxation_and_ground_state": ["The learned potential PET-MAD, first guess at the structure, which DFT may not use (12 atoms): 15 s on 4 vCPUs (Intel Xeon).", "r²SCAN+rVV10 single point (12 atoms, 36 k-points, spin-polarised): 12 s on 16 vCPUs (AMD EPYC).", "r²SCAN+rVV10 relaxation, 2 runs (12 atoms): 41 s (120 k-points, 2 steps) and 44 s (36 k-points, 16 steps) on 16 vCPUs (AMD EPYC).", "r²SCAN+rVV10 single point with band energies, 3 runs (12 atoms, 36 k-points): from 15 s (bands at 44 k-points) to 25 s (bands at 105 k-points) on 16 vCPUs (AMD EPYC), summing to 57 s.", "Together these used 42 vCPU-minutes."]}}